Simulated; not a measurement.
{"reaction": "SiMe3(StBu) → SiMe3(SH) + Me2C=CH2", "what": "Loss of an alkene from StBu in (tert-butanethiolato)trimethylsilane, in the gas", "ligands": {"Me": "methyl", "StBu": "tert-butanethiolato", "SH": "sulfanyl"}, "about": "Each species is calculated as one uncharged molecule in vacuum, in its lowest form found, whatever its form in a real solid, liquid or vapour. Molecules are chosen to fill series, and some have never been made.", "series": ["Loss of an alkene from StBu in MMe3(StBu), in the gas", "Loss of an alkene from X in SiMe3X, in the gas", "Loss of an alkene from StBu in Si(StBu)Z3, in the gas"], "method": {"program": "The DFT code, in Gaussian basis sets, with all electrons and scalar relativity (X2C).", "structures": "Shapes, conformers and spins were searched with the learned potential OrbMol-v2. The lowest few of each spin were then relaxed in PBE0-D3(BJ), which also gave the harmonic vibrations. That used x2c-TZVPPall on C and H, and the energies' basis on other atoms.", "energies": "Single points on those structures, each with a search for lower electronic states, in x2c-TZVPPall (quadruple zeta from K on) with added diffuse functions, and with no counterpoise correction. Open shells are unrestricted, and so is a singlet where that lowers it. Each species has the spin that is lowest in ωB97M-V, which is the main method. ωB97M(2) is a double hybrid.", "CCSD(T)": "On restricted Hartree–Fock orbitals, in x2c-TZVPPall, plus MP2's change on going to x2c-QZVPPall with added diffuse functions. Hf to Hg instead have cc-pwCVTZ-PP and cc-pwCVQZ-PP, with core potentials. The valence is correlated, with any shells just under it, and the rest is frozen. It isn't extrapolated to a complete basis.", "thermal_terms": "An ideal gas at 1 bar, of rigid rotors with PBE0-D3(BJ)'s unscaled harmonic vibrations. The entropy of modes under about 100 cm⁻¹ is damped by Grimme's formula. Only one conformer counts, so entropies and free energies of floppy molecules are rough. All the methods share these terms, and the spin–orbit shift.", "charges_and_bond_orders": "Intrinsic charges and spin populations come from the DFT code's own form of intrinsic atomic orbitals, and bond orders are Wiberg–Mayer indices in similar orbitals.", "spin_orbit_coupling": "Only degenerate radicals' first-order lowering is counted, from their PBE0 orbitals, or for a free atom from the DFT code's built-in PBE atom."}, "check_against_measurements": "This kind of step is unchecked, as the check had no such case. On 16 measured enthalpies of reductive elimination (of H2, CH4, SiH4 or a halogen, mostly from groups 13 and 14), ωB97M-V is off by a mean of 11 kJ/mol (3.7%), and passes the marks that were set beforehand.", "check_of_the_search": "Of 139 random reactions that were searched again, with 2.5 times the effort and other random starts, 0 of 263 species and 2 of 32 saddles came out over 4 kJ/mol lower. The largest fall in a barrier was 41 kJ/mol (13%). The reaction enthalpies moved by a mean of 0.1 kJ/mol (0.04%). That leaves out 1 whose repeat hadn't ended.", "products_less_reactants": {"enthalpy_at_298_K_kJ_per_mol": {"ωB97M-V": 65.7, "PBE0-D3(BJ)": 73.3, "r²SCAN-D4": 65.3, "ωB97M(2)": 68.8, "CCSD(T)": 66.6}, "agreement": "The 5 values agree on its sign. They span 8 kJ/mol, or 12% of ωB97M-V's.", "its_parts_kJ_per_mol": {"ωB97M-V electronic energy": 81.0, "spin–orbit shift": 0.0, "PBE0-D3(BJ) zero-point energy": -18.1, "heating to 298 K": 2.8}, "PBE0-D3(BJ)_entropy_at_298_K_J_per_mol_K": 189, "ωB97M-V_Gibbs_energy_at_1_bar_kJ_per_mol": {"298 K": 9, "500 K": -30, "700 K": -70}, "D3(BJ)_dispersion's_part_of_PBE0's_value_kJ_per_mol": 21.4}, "barrier": {"path": "One step, in the reactant's spin, in which a hydrogen moves from the alkyl group's second carbon to the ligand's donor atom, whose bond to that group breaks. No other mechanism was searched, and one may be faster.", "search": "It's the lowest found in 24 tries with the learned potential OrbMol-v2, refined in PBE0-D3(BJ). Only the potential's own saddle, which lies close by, was followed downhill to both sides.", "check_against_measurements": "This kind of step is unchecked, as the check had no such case. A check on 9 measured activation energies (of β-hydride elimination from alkyls of B, Al and Ga, and of the decay of SiH4, Si2H6 and GeH4) missed its marks, as only 5 gave a saddle in PBE0. With ωB97M-V added for such saddles, 9 of the same cases give one, and ωB97M-V is off by a mean of 10 kJ/mol (6.3%), and most on Si2H6, whose saddle lies under its products. Its changes between like molecules are 83% off, and too few are clear for a verdict.", "from_the_separate_reactants_to_the_saddle_without_tunnelling": {"enthalpy_at_298_K_kJ_per_mol": {"ωB97M-V": 233.7, "PBE0-D3(BJ)": 216.7, "r²SCAN-D4": 197.2, "ωB97M(2)": 239.7, "CCSD(T)": 239.3}, "agreement": "The 5 values agree on its sign. They span 42 kJ/mol, or 18% of ωB97M-V's.", "its_parts_kJ_per_mol": {"ωB97M-V electronic energy": 252.1, "spin–orbit shift": 0.0, "PBE0-D3(BJ) zero-point energy": -20.6, "heating to 298 K": 2.2}, "PBE0-D3(BJ)_entropy_at_298_K_J_per_mol_K": 22, "ωB97M-V_Gibbs_energy_at_1_bar_kJ_per_mol": {"298 K": 227, "500 K": 224, "700 K": 222}, "D3(BJ)_dispersion's_part_of_PBE0's_value_kJ_per_mol": 3.1}, "saddle_in_PBE0-D3(BJ)": {"imaginary_wavenumber_cm⁻¹": 1102, "breaking": [{"bond": "C–H", "length_Å": 1.208, "order": 0.6}, {"bond": "S–C", "length_Å": 2.87, "order": 0.29}], "forming": [{"bond": "S–H", "length_Å": 1.952, "order": 0.25}], "moving_hydrogen's_intrinsic_charge_e": 0.24, "centre's_intrinsic_charge_e": 1.08, "atoms_Å": "Si 0.000 0.000 0.000; C -1.622 0.137 -0.944; H -2.483 0.039 -0.279; H -1.692 1.106 -1.440; H -1.695 -0.644 -1.706; C 0.073 -1.711 0.791; H -0.769 -1.892 1.464; H 0.993 -1.827 1.369; H 0.055 -2.491 0.025; C 1.414 0.101 -1.229; H 2.374 0.017 -0.717; H 1.398 1.060 -1.750; H 1.351 -0.698 -1.974; C -2.726 0.275 2.897; C -1.639 0.966 3.613; C -1.807 2.388 3.967; C -0.514 0.254 4.093; S 0.135 1.536 1.429; H -2.384 -0.646 2.428; H -3.480 0.000 3.650; H -3.206 0.917 2.162; H -2.394 2.932 3.231; H -2.340 2.422 4.929; H -0.844 2.877 4.111; H 0.018 0.694 4.933; H -0.585 -0.830 4.101; H 0.129 0.548 3.113"}}, "rates": {"method": "Transition-state theory for this one path, with no tunnelling or recrossing. It's capped where the step or its reverse would outrun the collisions of hard spheres 5 Å across. It's the forward rate alone, in the high-pressure limit, so a small molecule at a reactor's pressure can be far slower, and a surface far faster. The rates aren't checked against measurements, and an error of 10 kJ/mol changes one 8-fold at 300 °C. The methods share their entropies, whose error can be tenfold too, and isn't in the spread.", "200 °C": {"log10_of_the_rate_per_s": {"ωB97M-V": -11.8, "PBE0-D3(BJ)": -9.9, "r²SCAN-D4": -7.8, "ωB97M(2)": -12.5, "CCSD(T)": -12.4}, "spread_across_methods_in_powers_of_ten": 4.7, "in_ωB97M-V": {"set_by": "the saddle", "ΔH_kJ_per_mol": 234, "log10_of_the_prefactor_of_exp(−ΔH/RT)_per_s": 14.0}}, "300 °C": {"log10_of_the_rate_per_s": {"ωB97M-V": -7.3, "PBE0-D3(BJ)": -5.7, "r²SCAN-D4": -3.9, "ωB97M(2)": -7.8, "CCSD(T)": -7.8}, "spread_across_methods_in_powers_of_ten": 3.9, "in_ωB97M-V": {"set_by": "the saddle", "ΔH_kJ_per_mol": 234, "log10_of_the_prefactor_of_exp(−ΔH/RT)_per_s": 14.1}}, "400 °C": {"log10_of_the_rate_per_s": {"ωB97M-V": -4.1, "PBE0-D3(BJ)": -2.8, "r²SCAN-D4": -1.2, "ωB97M(2)": -4.5, "CCSD(T)": -4.5}, "spread_across_methods_in_powers_of_ten": 3.3, "in_ωB97M-V": {"set_by": "the saddle", "ΔH_kJ_per_mol": 234, "log10_of_the_prefactor_of_exp(−ΔH/RT)_per_s": 14.1}}}, "species": [{"species": "SiMe3(StBu)", "name": "(tert-butanethiolato)trimethylsilane", "formula": "C7H18SSi", "spin": "singlet", "starts_relaxed": {"by the learned potential": 32, "by DFT, until clearly higher": 2}, "in_PBE0-D3(BJ)": {"bonds_to_the_centre": [{"ligand": "Me", "count": 3, "distances_Å": {"Si–C": 1.873}, "bond_order": 0.88, "relaxed_force_constant_N_per_m": 280, "ligand's_intrinsic_charge_e": -0.29}, {"ligand": "StBu", "count": 1, "distances_Å": {"Si–S": 2.149}, "bond_order": 0.95, "relaxed_force_constant_N_per_m": 223, "ligand's_intrinsic_charge_e": -0.23}], "angles_degrees": {"C–Si–C": [109, 110], "C–Si–S": [102, 113, 114]}, "centre's_charge_e": {"intrinsic": 1.08, "Bader": 2.8}, "dipole_moment_D": 1.63, "highest_filled_level_eV": -6.49, "orbital_gap_eV": 6.21, "zero_point_energy_kJ_per_mol": 617.3, "entropy_at_298_K_J_per_mol_K": 485, "strongest_harmonic_infrared_bands_[cm⁻¹,km/mol]": [[860, 330], [1191, 54], [1270, 78], [3042, 89], [3121, 58]], "atoms_Å": "Si 0.000 0.000 0.000; C -1.639 -0.775 -0.471; H -2.140 -1.242 0.378; H -2.314 -0.035 -0.903; H -1.465 -1.554 -1.219; C 1.112 -1.303 0.758; H 0.670 -1.766 1.640; H 2.067 -0.864 1.049; H 1.308 -2.092 0.027; C 0.831 0.704 -1.520; H 1.767 1.203 -1.260; H 0.188 1.430 -2.020; H 1.061 -0.096 -2.228; C -2.776 1.456 2.197; C -1.327 1.377 2.656; C -1.044 2.480 3.668; C -1.033 0.022 3.277; S -0.197 1.746 1.237; H -3.003 0.689 1.457; H -3.444 1.313 3.052; H -2.989 2.429 1.753; H -1.213 3.466 3.232; H -1.711 2.369 4.528; H -0.014 2.434 4.021; H -1.648 -0.112 4.171; H -1.268 -0.794 2.591; H 0.016 -0.060 3.566"}}, {"species": "SiMe3(SH)", "name": "trimethyl(sulfanyl)silane", "formula": "C3H10SSi", "spin": "singlet", "starts_relaxed": {"by the learned potential": 24, "by DFT, until clearly higher": 1}, "in_PBE0-D3(BJ)": {"bonds_to_the_centre": [{"ligand": "Me", "count": 3, "distances_Å": {"Si–C": 1.867}, "bond_order": 0.9, "relaxed_force_constant_N_per_m": 290, "ligand's_intrinsic_charge_e": -0.27}, {"ligand": "SH", "count": 1, "distances_Å": {"Si–S": 2.159}, "bond_order": 0.93, "relaxed_force_constant_N_per_m": 221, "ligand's_intrinsic_charge_e": -0.27}], "angles_degrees": {"C–Si–C": [110, 111], "C–Si–S": [104, 110]}, "centre's_charge_e": {"intrinsic": 1.12, "Bader": 2.81}, "dipole_moment_D": 1.84, "highest_filled_level_eV": -7.05, "orbital_gap_eV": 6.68, "zero_point_energy_kJ_per_mol": 316.0, "entropy_at_298_K_J_per_mol_K": 384, "strongest_harmonic_infrared_bands_[cm⁻¹,km/mol]": [[464, 29], [638, 24], [862, 204], [871, 102], [1273, 84]], "atoms_Å": "Si 0.000 0.000 0.000; C -1.678 0.572 -0.585; H -2.416 0.513 0.218; H -2.033 -0.035 -1.420; H -1.626 1.611 -0.920; C 0.589 1.017 1.452; H -0.132 0.980 2.270; H 0.726 2.062 1.160; H 1.545 0.648 1.829; C 1.255 0.070 -1.383; H 2.222 -0.317 -1.056; H 0.925 -0.525 -2.236; H 1.402 1.101 -1.718; S -0.313 -2.047 0.611; H 0.961 -2.253 0.979"}}, {"species": "Me2C=CH2", "name": "isobutene", "formula": "C4H8", "smiles": "C=C(C)C", "spin": "singlet"}], "run_times": ["search over shapes, conformers and spins, with the learned potential OrbMol-v2, 3 runs (12 to 27 atoms): 18 to 123 s each on 4 vCPUs (AMD EPYC, Intel Xeon).", "PBE0-D3(BJ) relaxations and vibrations, in the DFT code (27 atoms): 365 s on 8 vCPUs (Intel Xeon).", "single points in four functionals, with PBE0's charges and bond orders, in the DFT code, 2 runs (27 atoms): 134 to 399 s each on 8 vCPUs (AMD EPYC).", "PBE0-D3(BJ) relaxations and vibrations, in the DFT code, 2 runs (12 to 15 atoms): 16 to 77 s each on 4 vCPUs (AMD EPYC).", "single points in four functionals, with PBE0's charges and bond orders, in the DFT code, 2 runs (12 to 15 atoms): 53 to 99 s each on 4 vCPUs (AMD EPYC).", "CCSD(T) in a triple-zeta basis, and MP2 in a quadruple-zeta one, in the DFT code, 2 runs (27 atoms): 553 to 779 s each on 32 vCPUs (AMD EPYC).", "CCSD(T) in a triple-zeta basis, and MP2 in a quadruple-zeta one, in the DFT code (15 atoms): 54 s on 16 vCPUs (AMD EPYC).", "CCSD(T) in a triple-zeta basis, and MP2 in a quadruple-zeta one, in the DFT code (12 atoms): 16 s on 8 vCPUs (AMD EPYC).", "search for the saddle point, with the learned potential OrbMol-v2 (27 atoms): 582 s on 4 vCPUs (AMD EPYC).", "PBE0-D3(BJ) saddle search and vibrations, in the DFT code (27 atoms): 186 s on 8 vCPUs (AMD EPYC)."]}